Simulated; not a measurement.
{"formula": "Ca6Ag2Zn", "space_group": "Fmmm", "property": "electric field gradients and quadrupole couplings", "method": {"name": "r²SCAN", "program": "dft", "known_error": "In our tests on 74 crystals, 83 quadrupole couplings of various elements lay typically 10% from the measured ones, and within 25% four times in five, though small ones can be far off."}, "notes": ["The gradients are for atoms at rest. Vzz is the tensor's principal value of largest size. A coupling is the size of eQVzz/h, for the isotope's tabulated quadrupole moment Q (Stone, IAEA, INDC(NDS)-0833, 2021). A site's number counts its element's sites in the structure's order."], "caution": "Some of these results are doubtful; see the notes after them.", "structure": {"cell": {"a": 5.267, "b": 13.275, "c": 15.78}, "sites": [["Ca", "8h", 0, 0.3655, 0], ["Ca", "16m", 0, 0.1342, 0.1664], ["Ag", "8i", 0, 0, 0.3347], ["Zn", "4a", 0, 0, 0]], "relaxed_in": "r²SCAN", "starting_structure": "a calculated one from the Alexandria database"}, "values": {"sites": {"Ca1": {"Vzz_1e21_V_per_m2": 0.2, "asymmetry": 0.71, "isotope": "43Ca", "quadrupole_coupling_size_MHz": 0.197, "highest_NQR_line_MHz": 0.04}, "Ca2": {"Vzz_1e21_V_per_m2": 0.22, "asymmetry": 0.33, "isotope": "43Ca", "quadrupole_coupling_size_MHz": 0.216, "highest_NQR_line_MHz": 0.046}, "Ag": {"Vzz_1e21_V_per_m2": 0.53, "asymmetry": 0.03}, "Zn": {"Vzz_1e21_V_per_m2": -0.32, "asymmetry": 0.81, "Vzz_axis": "along b", "isotope": "67Zn", "quadrupole_coupling_size_MHz": 0.95, "highest_NQR_line_MHz": 0.259}}}, "ground_state": {"method": "r²SCAN", "program": "dft", "energy_above_hull_meV_per_atom": 28, "magnetic_order": "none"}, "notes_on_the_results": {"notes": ["At Zn, a coarser mesh of k-points changes the gradient by 16%.", "At Ca1, Ca2 and Ag, a coarser mesh of k-points may change the gradient by up to a quarter, or by 0.04 × 10²¹ V/m² where it is small.", "Where the asymmetry is near 1, Vzz's sign and axis say little."]}, "run_times": {"this_property": ["r²SCAN single point with electric field gradients, 2 runs (9 atoms): 16 s (768 k-points) and 24 s (1,536 k-points) on 16 vCPUs (AMD EPYC)."]}}